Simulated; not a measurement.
{"defect": "La in place of Hf", "place": "10.5 Å from the electrode's outer plane at interface 2, in the monoclinic HfO₂", "stack": "monoclinic HfO₂(010) between Pt(111) electrodes", "series": ["La in place of the oxide's cation, in a stack of monoclinic HfO₂(010) between Pt(111) electrodes, by its depth", "Impurities in place of the oxide's cation in the middle of the oxide, in a stack of monoclinic HfO₂(010) between Pt(111) electrodes, by the element", "La in place of the oxide's cation in the middle of the oxide, for monoclinic HfO₂ between electrodes, by the electrode"], "model": "The clean cell has 248 atoms and an area of 107 Å², with sides of 11.0 and 10.2 Å. It repeats the electrode and the oxide with no vacuum, so it's a shorted capacitor with two interfaces, whose outer planes of metal are 21.2 Å apart. The electrode is 5 atomic planes of fcc Pt(111). It's strained by +2.0% and −2.7% in the plane, to fit the oxide, which has r²SCAN's lattice. The oxide has its exact formula, with no further oxygen for the electrode. From interface 1 to 2, its planes of 8 cations have 8, 16, 16, 16, 16, 16, 16 and 8 O atoms before, between and after them. The learned potential PET-MAD annealed its faces from 2200 K, with springs that kept the electrode whole and the layers from mixing. r²SCAN took the lowest of 3 such stacks, tried 28 local disturbances on it (none of the last round lowered it by over 0.06 eV), and relaxed its atoms and period. It is one model, and a real interface has many structures.", "method": "Plane-wave PAW DFT, with waves that fade out about a cutoff of 510 eV and end at 561, a shifted 2×2×1 k-mesh and 0.2 eV of Gaussian smearing, extrapolated to none. The meta-GGA r²SCAN and the screened hybrid HSE06 each relaxed all the atoms, and the meta-GGA LAK is a single point on r²SCAN's structures. Each functional's last run had a search for lower electronic states, and a free spin unless a note says otherwise. A hybrid gives the oxide the widest gap of these, and is the least suited to the metal. The learned potential PET-MAD relaxed 14 starts at this site. r²SCAN relaxed 2 of the resulting forms, and then the lowest with its ions moved as for a higher and a lower charge. HSE06 began from r²SCAN's lowest, from any near rival of another charge, and with those moves if a level lay near the Fermi level. Before r²SCAN's lowest form was chosen, another learned potential relaxed 64 distortions of the best so far, which gave no new form to try. The lattice is the clean stack's. Every formation energy includes r²SCAN's step to a 4×4×1 mesh, which is +0.01 eV. The oxide's band edges are its bulk's in the same functional, lined up by the potential at its inner atoms. The cell is neutral, so any charge on the defect comes from the electrodes, whose Fermi level sets it. Every value is for this cell's 9.4 × 10¹³ defects per cm², with no correction to a lone defect. Inside the oxide that density favours smaller charges, lowers a positive defect's levels and raises a negative one's. No value has vibrations or temperature.", "known_errors": "Against 10 measured barriers for electrons, in stacks with stoichiometric interfaces, HSE06 was 1.34 eV off on average (42% of their size), mostly too low. That failed our check, as it did no better between like cases than predicting no change. Against 8 measured barriers for electrons, in stacks with oxidised interfaces, HSE06 was 0.80 eV off on average (25% of their size), mostly too low. That failed our check, as it did no better between like cases than predicting no change. A defect's shift of the barrier had the measured sign in 9 of 9 cases in HSE06, as a median over sites, though 7 of those medians were under 0.1 eV. No formation energy or size of a shift was checked. Where this model's barriers differ from a real gate's, a defect inside the oxide can take another charge there, and its energy differs by about its charge times that. In r²SCAN, doubling the cell's area (at one k-point) lowered the formation energies of charged defects inside the oxide by 0.07 to 0.21 eV in HfO₂ (four cases, averaging 3.5% of their mean size) and by 0.4 to 0.5 eV in SiO₂ (three, 23%). It moved two in amorphous Al₂O₃ by −0.1 and +0.7 eV, the second of which had rebuilt the small cell's glass, and two at an interface by up to 0.06 eV. A harder search, from other random starts, agreed within 0.02 eV in 22 of 23 sampled cases, and lowered one O vacancy in a glass by 1.4 eV (23%). Both used only PET-MAD. Further starts from another learned potential lowered 5 of 50 cases by over 0.1 eV, by a median of 0.4 eV (19%) and up to 4.8, and the method says whether this case had those. No search annealed, so a lower form can still be missed, above all in a glass.", "notes": ["With a free spin HSE06 makes a false magnet of this electrode (0.34 μB on its average atom), so its values here have no spin.", "With a free spin LAK makes a false magnet of this electrode (0.29 μB on its average atom), so its values here have no spin."], "conventions": "A formation energy exchanges atoms with double hcp La and hcp Hf. A solid element has its r²SCAN structure and no spin, and a hybrid's energy for a metal is a doubtful zero. Edges and peaks count from the Fermi level, and the near atoms' places from the defect, with z rising through the oxide from interface 1 to 2. The barrier runs from the Fermi level to the oxide's conduction edge, and HSE06's is for its own relaxed stack. The bands' shift fades towards a far electrode because the two are shorted. A peak is one in the density of Kohn–Sham states on the oxide's atoms near the defect, between −5 and +2.8 eV, and isn't a charge transition level. An orbital of both spins that lay wholly on those atoms would count as two states. The defect's charge state counts from the clean site, and is inferred from the count of electrons, the spin and the electrode's gain of Bader electrons, where those agree. Other charge states are given if they were found within 0.7 eV in r²SCAN, or 0.35 in HSE06. The electrode's gain is a tenth to four fifths of the charge, since the oxide's polarisation offsets part of it, and its outer layer can take part.", "the_site_in_the_clean_stack_in_r²SCAN": [{"atom": "Hf167", "bonds_angstrom": ["O 2.03", "O 2.06", "O 2.14", "O 2.15", "O 2.16", "O 2.24", "O 2.24"], "bader_charge": 2.73}], "formation_energy_eV": {"HSE06": 2.19, "LAK": 2.69, "r²SCAN": 2.19}, "inferred_charge_state": {"HSE06": "−1", "LAK": "−1", "r²SCAN": "−1"}, "electron_barrier_of_the_clean_interface_eV": {"HSE06": 2.51, "LAK": 2.23, "r²SCAN": 2.11}, "agreement_of_the_functionals": {"formation_energy": "the same sign in all, with a spread of 0.50 eV, or 21% of its mean size"}, "relaxed_structure": {"HSE06": {"bonds_angstrom": {"La249": {"O157": 2.25, "O181": 2.25, "O155": 2.33, "O172": 2.39, "O178": 2.41, "O175": 2.44, "O151": 2.44}}, "largest_move_of_a_host_atom_angstrom": {"within 5 Å": 0.26, "beyond": 0.09}, "near_atoms_angstrom": {"La249": [0.0, 0.0, 0.0], "O157": [-1.0, -1.72, -1.05], "O181": [0.36, -1.42, 1.71], "O155": [1.7, 0.31, -1.55], "O172": [-2.25, -0.12, 0.79], "O178": [-0.55, 1.95, 1.32], "O175": [2.01, 0.66, 1.2], "O151": [-0.86, 1.6, -1.63], "Hf162": [-2.93, -1.67, -0.36], "Hf185": [2.32, -1.22, 2.24], "Hf142": [1.12, 2.06, -2.56], "Hf164": [-1.29, 3.24, -0.36], "Hf188": [-2.42, 1.26, 2.22], "Hf190": [1.07, 2.03, 2.68], "O158": [0.78, 3.32, -0.99], "Hf163": [3.45, 0.82, -0.38], "O145": [1.52, -2.68, -1.85]}}, "r²SCAN": {"bonds_angstrom": {"La249": {"O157": 2.25, "O181": 2.26, "O155": 2.33, "O172": 2.4, "O178": 2.43, "O151": 2.43, "O175": 2.44}}, "largest_move_of_a_host_atom_angstrom": {"within 5 Å": 0.28, "beyond": 0.09}}}, "electrons": {"HSE06": {"oxide_edges_nearest_the_defect_in_the_clean_stack_eV": {"valence": -3.1, "conduction": 2.58}, "those_edges_as_the_layer_of_defects_shifts_them_eV": {"valence": -2.71, "conduction": 2.97}, "peaks_that_it_adds_in_that_gap": "none found", "bader_electrons_gained_by_the_electrode": -0.39, "bader_charges": {"La249": 2.18, "O157": -1.35, "O181": -1.34, "O155": -1.4, "O172": -1.35, "O178": -1.4, "O175": -1.4}, "their_changes_from_the_clean_stack": {"O157": 0.01, "O181": 0.02, "O155": 0.01, "O172": 0.01, "O178": 0.01, "O175": 0.01}, "shift_of_the_oxide's_bands_eV_by_distance_from_that_interface": {"4 Å": 0.19, "7 Å": 0.34, "11 Å": 0.39, "14 Å": 0.27, "17 Å": 0.16}}, "LAK": {"oxide_edges_nearest_the_defect_in_the_clean_stack_eV": {"valence": -2.5, "conduction": 2.31}, "those_edges_as_the_layer_of_defects_shifts_them_eV": {"valence": -2.13, "conduction": 2.67}, "peaks_that_it_adds_in_that_gap": "none found", "bader_electrons_gained_by_the_electrode": -0.39, "bader_charges": {"La249": 2.17, "O157": -1.35, "O181": -1.34, "O155": -1.4, "O172": -1.35, "O178": -1.4, "O151": -1.4}, "their_changes_from_the_clean_stack": {"O157": 0.02, "O181": 0.02, "O155": 0.02, "O172": 0.02, "O178": 0.01, "O151": 0.02}, "shift_of_the_oxide's_bands_eV_by_distance_from_that_interface": {"4 Å": 0.18, "7 Å": 0.33, "11 Å": 0.36, "14 Å": 0.25, "17 Å": 0.14}}, "r²SCAN": {"oxide_edges_nearest_the_defect_in_the_clean_stack_eV": {"valence": -2.4, "conduction": 2.18}, "those_edges_as_the_layer_of_defects_shifts_them_eV": {"valence": -2.04, "conduction": 2.54}, "peaks_that_it_adds_in_that_gap": "none found", "bader_electrons_gained_by_the_electrode": -0.37, "bader_charges": {"La249": 2.14, "O157": -1.32, "O181": -1.31, "O155": -1.37, "O172": -1.32, "O178": -1.38, "O151": -1.37}, "their_changes_from_the_clean_stack": {"O157": 0.01, "O181": 0.02, "O155": 0.02, "O172": 0.01, "O178": 0.01, "O151": 0.02}, "spin_on_the_near_atoms_muB": 0.0, "shift_of_the_oxide's_bands_eV_by_distance_from_that_interface": {"4 Å": 0.17, "7 Å": 0.32, "11 Å": 0.35, "14 Å": 0.24, "17 Å": 0.14}}}, "run_times": ["search of the defect's forms with the learned potential PET-MAD (248 atoms): 202 s on 16 vCPUs (AMD EPYC).", "relaxation with r²SCAN (248 atoms): 144 s on 16 vCPUs (AMD EPYC).", "single point with r²SCAN, 2 runs (248 atoms): 320 to 810 s each on 32 vCPUs (AMD EPYC).", "relaxation with r²SCAN, 4 runs (248 atoms): 914 to 2,350 s each on 32 vCPUs (AMD EPYC 9755, Intel Xeon).", "relaxations with a learned potential, and not DFT (248 atoms): 10 s on one shared H100.", "single point with r²SCAN, 2 runs (248 atoms): 20 to 62 s each on one H100.", "single point with HSE06, 3 runs (248 atoms): 94 to 614 s each on one H200.", "relaxation with HSE06 (248 atoms): 46 s on one H200.", "relaxation with HSE06 (248 atoms): 35 s on one H100.", "single point with HSE06 (248 atoms): 102 s on one H100.", "single point with LAK (248 atoms): 2,996 s on 32 vCPUs (AMD EPYC).", "single point with LAK (248 atoms): 590 s on 16 vCPUs (AMD EPYC).", "single point with LAK (248 atoms): 39 s on one H100."]}